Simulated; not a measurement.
{"formula": "CsGaNpBr6", "space_group": "P312", "property": "magnetic ground state among collinear orders", "method": {"name": "r²SCAN+rVV10", "program": "dft", "known_error": "On compounds of Ce, Yb and the actinides in our tests, it told rightly whether a magnet has a net moment or is an antiferromagnet in 29 of 41, and gave moments to 30 of 43 that have no magnetic order."}, "notes": ["The moments are spins alone, and a site's is that within a sphere whose radius is about 0.4 of its atom's shortest bond.", "The values with spin–orbit coupling rest on a further run, with no atom moved and the spins started along c. All the others leave it out. A small change in an actinide's spin doesn't show that the coupling matters little.", "A partly filled 5f shell has several states in r²SCAN, and a calculation can end in one that is up to 0.1 eV per atom above the lowest, with another gap and another ranking of the magnetic orders.", "The moments on neptunium are the spins alone, without the orbital moment, which opposes the spin and is usually as large or larger. The real moments on neptunium, and their order, may be quite different, or they may vanish.", "r²SCAN puts the filled 5f levels of neptunium too high and the empty ones too low, so the real gap may be much wider than r²SCAN's, as it was by 1.5 to 2 eV in our tests of three dioxides."], "caution": "Some of these results are doubtful; see the notes after them.", "values": {"magnetic_order": "ferromagnetic", "kind_of_order_is_decided_in_this_method": false, "net_moment_μB_per_formula_unit": 3.0, "magnetisation_T": 0.095, "site_moments_μB": {"Np": 3.0, "Br": -0.03}, "with_spin_orbit": {"sizes_of_spin_moments_μB": {"Np": 2.85}, "net_spin_moment_μB_per_formula_unit": 2.88}, "without_it_on_the_same_k_points": {"sizes_of_spin_moments_μB": {"Np": 3.0}, "net_spin_moment_μB_per_formula_unit": 3.0}, "list_of_orders": [{"order": "spins opposed in all of the Np–Np pairs at 7.10 Å and none at 7.75 Å", "energy_meV_per_magnetic_atom": -0.1}, {"order": "parallel spins", "energy_meV_per_magnetic_atom": 0}, {"order": "spins opposed in all of the Np–Np pairs at 7.10 Å and 2/3 at 7.75 Å", "energy_meV_per_magnetic_atom": 0.0}, {"order": "spins opposed in none of the Np–Np pairs at 7.10 Å and 2/3 at 7.75 Å", "energy_meV_per_magnetic_atom": 0.1}]}, "structure": {"cell": {"a": 7.75, "c": 7.095}, "sites": [["Cs", "1a", 0, 0, 0], ["Ga", "1d", "1/3", "2/3", 0.5], ["Np", "1f", "2/3", "1/3", 0.5], ["Br", "6l", 0.3944, 0.0254, 0.7259]], "relaxed_in": "r²SCAN+rVV10", "starting_structure": "a calculated one from the Alexandria database"}, "ground_state": {"method": "r²SCAN+rVV10", "program": "dft", "energy_above_hull_meV_per_atom": 174}, "notes_on_the_results": {"notes": ["By their coarse meshes of k-points, the list's energies can be several meV off.", "The magnetic order is undecided, since the lowest states are too close to rank with confidence. One of them has opposed spins and no net moment, and the values are for another. The spins lie 7.1 Å or more apart and hardly couple, so they would be paramagnetic at all but the lowest temperatures.", "No state is clearly lower than this one, of those found from eight collinear starts. The list's distances and energies, per Np, are from rougher runs with fewer k-points, on the structure relaxed from parallel spins. With the full k-points, and relaxed only where that promised a gain, the best other state lies 0.1 meV per Np lower. That is so slight that parallel spins are shown by convention. The gap depends on the order: in r²SCAN+rVV10 and on the same k-points, another state, with opposed spins and no net moment, has a gap that is 0.10 eV wider."]}}